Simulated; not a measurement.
{"formula": "BaSrGeSe4", "space_group": "P2_1/m", "property": "band gap", "method": {"name": "HSE06, without phonons or spin–orbit coupling, but for the values that name the coupling", "program": "dft", "known_error": "In our tests on 150 semiconductors to which it gave 1 to 4 eV, HSE06 missed the measured gap by 0.3 eV on average, and was up to about 1 eV too narrow in ionic ones."}, "notes": ["Coordinates of k are in the reciprocal axes of the conventional cell."], "structure": {"cell": {"a": 7.034, "b": 7.031, "c": 8.797, "beta": 108.08}, "sites": [["Ba", "2e", 0.235, 0.25, 0.4325], ["Sr", "2e", 0.2676, 0.25, 0.9435], ["Ge", "2e", 0.7165, 0.25, 0.8067], ["Se", "2e", 0.903, 0.25, 0.0779], ["Se", "2e", 0.9062, 0.25, 0.6276], ["Se", "4f", 0.496, 0.5088, 0.7519]], "relaxed_in": "r²SCAN+rVV10", "starting_structure": "a calculated one from the Alexandria database"}, "values": {"band_gap_eV": 2.46, "gap_type": "indirect, but nearly direct", "valence_top_at": "Γ", "conduction_bottom_at": "zone-boundary point k = (0.5, 0, 0)", "least_direct_gap_eV": 2.49, "least_direct_gap_at": "Γ", "band_gap_with_spin_orbit_eV": 2.41}, "ground_state": {"method": "r²SCAN+rVV10", "program": "dft", "energy_above_hull_meV_per_atom": 0, "band_gap_eV": 1.94, "magnetic_order": "none"}, "notes_on_the_results": {"notes": ["The gap with spin–orbit coupling is HSE06's, less the 0.05 eV that the coupling takes from the gap in r²SCAN on this structure."]}, "run_times": {"this_property": ["HSE06 single point with band energies (14 atoms, 24 k-points, bands at 2 k-points): 36 s on 16 vCPUs (AMD EPYC).", "r²SCAN single point, 2 runs (14 atoms): 15 s (24 k-points) and 35 s (96 k-points) on 4 vCPUs (AMD EPYC).", "r²SCAN single point with band energies (14 atoms, 24 k-points, bands at 75 k-points): 16 s on 16 vCPUs (AMD EPYC).", "r²SCAN single point with band energies (14 atoms, 24 k-points, bands at 21 k-points): 22 s on 4 vCPUs (AMD EPYC).", "r²SCAN+SOC single point with band energies (14 atoms, 24 k-points, with a search for the band edges over many further k-points): 26 s on 16 vCPUs (AMD EPYC).", "Together these used 26 vCPU-minutes.", "Of these, the runs added for a study of the band edges with spin–orbit coupling (methods run: r²SCAN, r²SCAN+SOC) used 16 vCPU-minutes.", "A calculation may also rest on runs that weren't added for it."]}}